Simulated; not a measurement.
{"material": "amorphous Ge₂₀Te₅₁Se₂₉", "family": "selector and phase-change alloys", "design": {"base": "Te", "second": "Ge", "second_percent": 20, "third": "Se", "third_percent": 29, "fourth": null, "fourth_percent": 0}, "nominal_atomic_percent": {"Ge": 20.0, "Se": 29.0, "Te": 51.0}, "method": "One cell of this glass, which learned potentials quenched from the melt and DFT then relaxed. One cell's values scatter about the glass's. The melts were cooled under a load, which was chosen to bring six trial glasses near their measured densities. So fast a quench leaves more disorder than a real glass has, and the composition may really crystallise or unmix. The cells were relaxed in r²SCAN+rVV10 at one k-point, without spin, first by VASP and then more tightly by our DFT code, which moved this cell's atoms by up to 0.55 Å. The density, the neighbours, the spectrum and HSE06's levels are our DFT code's, of the cells as it left them. The moduli, the formation energy and any dielectric constant are VASP's, of the cells as VASP had left them. A cell counts as relaxed if no force is over 0.15 eV/Å. A learned potential proposes how the ions follow a strain or a field, and directions in which it slides are pinned. That can leave one cell's modulus a fifth too high. The moduli are Voigt's averages, an upper bound. Neighbours are counted within 0.4 Å of the sum of their covalent radii but not across four-membered rings, and their means are over the atoms. The mean bond length averages each kind of bond's median. The formation energy is from the elements' crystals and molecules, whose runs had their own cutoff and k-meshes, with no correction. The electrons' responses are plain r²SCAN's. The spectrum is our DFT code's, of independent electrons on a 2×2×2 mesh, with the empty bands raised by HSE06's shift. Tauc's line is fitted where α is 100,000 to 400,000 per cm. The index is at 1550 nm, from that spectrum alone. The index leaves out the defects' absorption, below the Tauc gap or under 0.25 eV in r²SCAN. From that cut up to the foot of the range of Tauc's fit, or to 0.2 eV above the cut if that is higher, ε₂ is capped by a curve of Tauc's form, (1 − cut/E)², which is scaled to meet the spectrum there, so that ε₂ falls to zero with no step. That shape is a choice. The cut, and the share of ε₂ that the cap keeps, are the whole glass's. A nearly gapless cell's index can be a fifth from the others'. In plain r²SCAN this cell's gap is 0.60 eV at Γ, but 0.50 eV on the spectrum's mesh, so a gap at Γ overstates its band gap.", "check_against_measurements": {"summary": "Against measurements on chalcogenide films and glasses, this method's mean error, and its root-mean-square error in a change, were: density 3% low and 4% (32 cases, and 1 with no value); Young's modulus 14% low and 20% (32 cases); index 7% high and 11% (18 cases); dielectric constant κ 4% high and 24% (8 cases, and 2 with no value); Tauc gap 22% low and 29% (27 cases). Over amorphous materials of all sorts, they were 1% high and 2% for 50 bond lengths, and 1% high and 13% for 53 coordination numbers. Between like materials the Tauc gap did no better than predicting no change. There were too few cases to judge dielectric constant κ. No formation energy or thermal conductivity was compared. The check didn't have the cap on the spectrum, or our DFT code's relaxation, spectra and levels, so the errors with those are untested.", "properties": {"density": {"bar": "met", "least_change_taken_as_resolved": "10%"}, "Young's modulus": {"bar": "missed, with an error in a change of 20%, against a bar of 13% and 44% for predicting no change", "least_change_taken_as_resolved": "22%"}, "refractive index": {"bar": "missed, with an error in a change of 11%, against a bar of 3.5% and 22% for predicting no change", "least_change_taken_as_resolved": "13%"}, "mean bond length": {"bar": "missed, with an error in a change of 2.7% among films, against a bar of 2% and 22% for predicting no change", "least_change_taken_as_resolved": "4%"}, "mean coordination number": {"bar": "missed, with an error in a change of 13% (15% among films), against a bar of 10% and 69% for predicting no change", "least_change_taken_as_resolved": "17%"}}, "failed": {"Tauc gap, between like materials": "an error in a change of 29%, against a bar of 9% and 24% for predicting no change"}}, "atoms_in_the_cell": {"Ge": 20, "Se": 29, "Te": 51}, "density_g_per_cm3": 5.055, "youngs_modulus_gpa": null, "mean_coordination": 2.52, "mean_bond_length_angstrom": 2.594, "formation_energy_ev_per_atom": -0.016, "refractive_index": 3.591, "tauc_gap_ev": 0.816, "bulk_modulus_gpa": null, "shear_modulus_gpa": null, "hse06_gap_between_levels_at_gamma_ev": 0.925, "failures": ["It gave no response to a field. As VASP had left it, its ε∞ was very uneven or far too large, as a level in the gap can make it, and is left out."], "structure_from_the_learned_potential": {"cubic_cell_side_angstrom": 14.87, "positions_angstrom": {"Ge": [[6.09, 8.399, 9.914], [5.403, 5.392, 9.348], [3.926, 10.907, 13.895], [0.169, 9.425, 5.629], [5.316, 9.106, 1.822], [8.847, 2.409, 4.2], [2.208, 12.181, 6.764], [13.607, 10.716, 2.354], [14.848, 2.013, 14.639], [8.092, 9.766, 2.925], [7.416, 13.524, 6.987], [10.863, 12.172, 2.036], [13.765, 5.38, 0.836], [3.912, 14.388, 5.426], [2.12, 14.227, 2.436], [8.181, 9.766, 7.29], [0.386, 6.06, 12.484], [13.706, 14.009, 0.543], [10.507, 0.624, 6.809], [1.886, 3.683, 14.866]], "Se": [[9.734, 0.231, 4.579], [6.228, 0.089, 5.454], [11.347, 14.172, 0.825], [0.912, 4.71, 1.916], [2.854, 8.789, 13.74], [14.828, 11.957, 0.714], [3.661, 12.073, 4.892], [12.318, 6.465, 2.327], [13.01, 8.402, 6.245], [14.013, 7.164, 14.158], [7.465, 8.625, 0.93], [10.114, 3.473, 2.513], [6.78, 2.363, 2.988], [14.802, 0.834, 1.942], [3.188, 1.076, 3.815], [14.835, 11.754, 6.042], [2.506, 5.261, 13.194], [8.854, 9.826, 9.556], [7.473, 6.467, 9.124], [3.937, 2.815, 0.685], [2.425, 14.464, 7.305], [2.379, 12.671, 13.482], [5.996, 9.458, 4.084], [1.93, 8.43, 6.907], [8.82, 0.03, 8.388], [3.913, 7.151, 9.785], [12.431, 12.157, 3.86], [4.38, 11.24, 1.343], [14.415, 0.065, 13.293]], "Te": [[13.858, 0.577, 5.268], [11.35, 9.538, 9.043], [12.627, 3.343, 14.491], [1.601, 6.177, 5.461], [8.746, 3.074, 10.481], [1.086, 4.57, 9.249], [9.003, 11.765, 5.898], [4.568, 5.331, 3.243], [5.669, 12.619, 8.642], [5.315, 3.656, 11.34], [4.994, 6.538, 5.701], [3.305, 0.239, 0.022], [8.881, 7.529, 6.11], [2.533, 10.65, 8.808], [14.438, 2.704, 6.972], [8.435, 3.661, 6.423], [0.575, 9.049, 3.077], [0.441, 7.719, 10.508], [6.525, 5.049, 13.489], [9.526, 4.956, 12.389], [11.176, 3.188, 6.982], [3.565, 7.376, 1.05], [0.372, 10.151, 11.991], [11.717, 12.181, 10.25], [3.203, 2.356, 9.259], [8.944, 11.162, 13.059], [6.405, 7.798, 12.741], [14.621, 11.507, 9.692], [11.198, 1.888, 10.226], [8.395, 14.455, 12.528], [10.921, 6.496, 8.575], [5.62, 9.802, 7.484], [11.814, 6.002, 11.084], [9.144, 8.303, 12.664], [5.62, 0.55, 9.58], [5.926, 14.017, 0.74], [11.502, 9.84, 0.977], [11.968, 4.66, 4.134], [4.887, 4.104, 7.098], [8.292, 12.368, 2.354], [10.237, 8.804, 4.079], [14.29, 3.867, 11.345], [7.658, 1.095, 14.817], [1.926, 1.034, 11.352], [12.54, 13.98, 7.17], [13.84, 5.836, 6.316], [4.007, 13.922, 11.477], [7.23, 4.859, 2.476], [11.764, 11.115, 12.852], [5.815, 11.16, 12.155], [11.026, 0.303, 12.544]]}}, "structure_relaxed_by_dft": {"cubic_cell_side_angstrom": 14.988, "positions_angstrom": {"Ge": [[6.057, 8.378, 9.764], [5.25, 5.4, 9.425], [3.832, 11.109, 14.234], [14.975, 9.442, 5.569], [5.475, 9.212, 1.894], [8.803, 2.438, 4.183], [2.187, 12.113, 6.74], [13.555, 10.902, 2.359], [0.067, 2.074, 14.685], [8.44, 9.774, 3.048], [7.465, 13.488, 6.988], [10.832, 12.403, 1.932], [13.935, 5.391, 0.946], [3.936, 14.382, 5.458], [2.231, 14.369, 2.367], [8.325, 9.717, 7.301], [0.306, 6.068, 12.57], [13.863, 14.197, 0.566], [10.5, 0.601, 6.782], [1.97, 3.743, 14.912]], "Se": [[9.693, 0.25, 4.564], [6.248, 14.968, 5.51], [11.518, 14.449, 0.873], [1.032, 4.708, 1.907], [3.035, 8.93, 13.866], [14.947, 12.149, 0.878], [3.698, 12.069, 4.909], [12.536, 6.462, 2.502], [13.008, 8.41, 6.369], [14.123, 7.139, 14.339], [7.59, 8.771, 0.945], [10.103, 3.471, 2.499], [6.707, 2.43, 3.028], [0.089, 0.896, 1.892], [3.261, 1.017, 3.873], [14.899, 11.782, 6.064], [2.499, 5.352, 13.251], [8.821, 9.881, 9.626], [7.377, 6.442, 9.248], [4.057, 2.877, 0.584], [2.426, 14.398, 7.336], [2.267, 12.793, 13.674], [6.194, 9.465, 4.142], [1.774, 8.271, 6.635], [8.903, 14.858, 8.379], [3.901, 7.27, 9.98], [12.322, 12.309, 3.846], [4.404, 11.349, 1.531], [14.478, 0.108, 13.392]], "Te": [[13.905, 0.848, 5.165], [11.322, 9.426, 9.365], [12.795, 3.341, 14.815], [1.285, 6.234, 4.993], [8.633, 2.841, 10.433], [1.529, 4.423, 9.418], [9.147, 11.747, 5.929], [4.595, 5.512, 3.337], [5.752, 12.656, 8.734], [5.306, 3.594, 11.316], [5.249, 6.678, 5.743], [3.439, 0.343, 0.018], [9.264, 7.558, 6.097], [2.531, 10.471, 8.668], [0.121, 2.667, 6.946], [8.422, 3.692, 6.447], [0.301, 9.106, 3.001], [0.033, 7.857, 10.732], [6.681, 5.406, 13.078], [9.273, 4.46, 12.666], [11.05, 3.158, 7.035], [3.665, 7.507, 1.13], [0.463, 10.321, 12.017], [11.946, 12.273, 10.178], [3.399, 2.112, 9.339], [9.322, 11.6, 13.193], [6.337, 8.79, 12.509], [14.771, 11.446, 9.592], [11.207, 1.932, 10.277], [8.566, 14.665, 12.834], [10.954, 6.492, 9.011], [5.72, 9.741, 7.495], [11.435, 6.007, 11.63], [9.046, 8.712, 12.692], [5.819, 0.272, 9.849], [6.029, 14.122, 0.828], [11.543, 10.123, 0.848], [11.98, 4.563, 4.115], [4.544, 4.315, 7.171], [8.297, 12.513, 2.417], [11.015, 9.057, 4.662], [14.413, 3.995, 11.199], [7.773, 1.131, 0.186], [1.966, 0.952, 11.395], [12.727, 14.379, 7.16], [14.121, 5.245, 6.402], [3.955, 13.892, 11.597], [7.18, 4.896, 2.44], [12.087, 11.402, 12.833], [5.967, 11.618, 12.743], [11.178, 0.452, 12.687]]}}, "structure_as_vasp_had_left_it": {"cubic_cell_side_angstrom": 15.0, "positions_angstrom": {"Ge": [[6.096, 8.293, 9.797], [5.338, 5.323, 9.401], [3.894, 11.107, 14.192], [14.974, 9.379, 5.621], [5.443, 9.2, 1.886], [8.84, 2.422, 4.188], [2.146, 12.104, 6.789], [13.69, 10.893, 2.406], [0.048, 2.074, 14.764], [8.35, 9.789, 2.975], [7.449, 13.549, 7.011], [10.944, 12.358, 1.989], [13.946, 5.461, 0.939], [3.908, 14.364, 5.474], [2.2, 14.358, 2.411], [8.357, 9.773, 7.369], [0.368, 6.161, 12.648], [13.867, 14.187, 0.584], [10.51, 0.608, 6.8], [1.951, 3.735, 0.026]], "Se": [[9.707, 0.225, 4.575], [6.224, 14.962, 5.48], [11.517, 14.393, 0.855], [0.99, 4.75, 1.97], [3.043, 8.938, 13.849], [14.986, 12.146, 0.825], [3.636, 12.046, 4.931], [12.497, 6.507, 2.462], [12.957, 8.347, 6.153], [14.169, 7.248, 14.378], [7.569, 8.709, 0.94], [10.131, 3.444, 2.485], [6.747, 2.437, 3.012], [0.04, 0.879, 1.944], [3.257, 0.999, 3.886], [14.858, 11.717, 6.179], [2.502, 5.32, 13.347], [8.954, 9.783, 9.673], [7.465, 6.4, 9.261], [4.036, 2.878, 0.689], [2.367, 14.408, 7.324], [2.34, 12.833, 13.662], [6.202, 9.509, 4.134], [1.787, 8.279, 6.734], [8.882, 14.912, 8.395], [3.955, 7.18, 9.933], [12.453, 12.325, 3.876], [4.439, 11.352, 1.492], [14.484, 0.118, 13.441]], "Te": [[13.902, 0.853, 5.226], [11.459, 9.444, 9.261], [12.822, 3.423, 14.751], [1.365, 6.21, 5.133], [8.642, 2.922, 10.524], [1.379, 4.568, 9.425], [9.058, 11.787, 5.916], [4.656, 5.515, 3.287], [5.687, 12.752, 8.724], [5.232, 3.577, 11.337], [5.194, 6.629, 5.744], [3.416, 0.331, 0.036], [9.153, 7.603, 6.117], [2.544, 10.523, 8.769], [14.952, 2.769, 7.006], [8.445, 3.666, 6.457], [0.481, 9.161, 3.05], [0.402, 7.871, 10.723], [6.571, 5.375, 13.107], [9.279, 4.745, 12.641], [11.097, 3.17, 7.032], [3.665, 7.489, 1.089], [0.4, 10.337, 12.1], [11.927, 12.255, 10.198], [3.253, 2.165, 9.301], [9.289, 11.611, 13.238], [6.411, 8.681, 12.53], [14.782, 11.451, 9.642], [11.165, 1.934, 10.295], [8.541, 14.64, 12.823], [11.072, 6.495, 8.791], [5.752, 9.778, 7.625], [11.68, 5.778, 11.335], [9.13, 8.702, 12.732], [5.7, 0.42, 9.736], [5.97, 14.189, 0.817], [11.652, 10.072, 0.92], [11.995, 4.619, 4.12], [4.637, 4.225, 7.146], [8.393, 12.449, 2.377], [10.63, 8.987, 4.289], [14.396, 4.063, 11.338], [7.767, 1.127, 0.176], [1.91, 0.973, 11.425], [12.725, 14.375, 7.21], [14.019, 5.456, 6.383], [3.974, 13.979, 11.602], [7.287, 4.902, 2.455], [12.063, 11.381, 12.843], [5.966, 11.572, 12.638], [11.153, 0.435, 12.693]]}}, "notes_on_the_results": {"why_null": "Values of youngs_modulus_gpa, bulk_modulus_gpa and shear_modulus_gpa that aren't known to be sound are left out."}, "run_times": ["melt and quench on a learned NEP in LAMMPS, and an anneal on PET-MAD-S 1.6, 6 runs (100 atoms): 719 to 939 s each on 4 vCPUs (AMD EPYC, Intel Xeon).", "r²SCAN+rVV10 relaxation in our DFT code, 6 runs (100 atoms): 99 to 373 s each on 8 vCPUs (AMD EPYC).", "r²SCAN optical spectrum and HSE06 levels in our DFT code, 6 runs (100 atoms): 121 to 208 s each on 16 vCPUs (AMD EPYC, Intel Xeon)."]}